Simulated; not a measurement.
{"formula": "FePd3Zn2", "space_group": "P4/mmm", "property": "orbital make-up of the electronic states", "method": {"name": "r²SCAN, with Löwdin's projections of the states", "program": "our DFT code", "known_error": "In our tests on 61 crystals, our DFT code and VASP agreed within 0.05 eV on a centre and 1 point on a share nine times in ten, but another choice of orbitals often changes a share by 10 to 60% of itself, and typically moves a centre by 0.1 eV, or by 0.3 for an early metal's d and 0.7 for a metal's p."}, "notes": ["Our DFT code projects the states on free atoms' orbitals, made orthogonal by Löwdin's method, and our own script averages over energy, so counts and shares are approximate.", "A shell's centre is the mean energy of the middle 80% of its filled states, over all its element's atoms, and its marks are the means around their 10% and 90% points. Its count includes its share of the bonds, so a formally empty shell has one too.", "In our tests against measurement (in arXiv:1505.05245 and arXiv:2007.11150), r²SCAN put the d states of Zn and Cd 1.6 to 3.2 eV too high.", "Energies are from the Fermi level, and states are counted down to −12 eV, or −17 for Zn 3d. A shell may have gaps between its marks, so its centre is a mean and needn't be a level. Weight in a distant band can pull a mark far out, and the centre too.", "Densities of states are of both spins, and are converged to about 5%, except beside narrow peaks and in dips. Those at the Fermi level are averaged over about 0.1 eV, so beside a steep edge they take in its tail.", "The rest of the states lies in shells that aren't named, such as most elements' outer s, or in no orbital, as between the atoms. Most metals' empty p shells aren't projected on, so their neighbours' counts and shares take in part of that weight.", "The remaining notes are on the crystal's structure and ground state.", "r²SCAN puts the magnetic metals Cr, Fe and Co too low in energy beside many of their compounds, so one that has been made can seem unstable, most of all where that element is among its competing phases.", "r²SCAN can give a metal moments that are too large, or that the real one lacks, and can choose the wrong order."], "caution": "The crystal's structure or ground state is in some doubt; see the notes after the results.", "structure": {"cell": {"a": 2.833, "c": 10.378}, "sites": [["Fe", "1a", 0, 0, 0], ["Pd", "1d", 0.5, 0.5, 0.5], ["Pd", "2h", 0.5, 0.5, 0.1689], ["Zn", "2g", 0, 0, 0.3345]], "relaxed_in": "r²SCAN", "starting_structure": "a calculated one from the Alexandria database"}, "values": {"filled_shells": {"Fe 3d": {"electrons_per_atom": 6.5, "centre_eV": -3.48, "lower_mark_eV": -5.3, "upper_mark_eV": -0.7}, "Pd 4d": {"electrons_per_atom": 9.5, "centre_eV": -3.37, "lower_mark_eV": -5.5, "upper_mark_eV": -1.8}, "Zn 3d": {"electrons_per_atom": 10.0, "centre_eV": -7.47, "lower_mark_eV": -7.8, "upper_mark_eV": -6.6}}, "states_at_the_fermi_level_per_eV_per_atom": 0.45, "mean_states_per_eV_per_atom_in_ranges_from_the_fermi_level": {"−1.5 to 0 eV": 0.4, "−0.3 to 0 eV": 0.51, "0 to 0.3 eV": 0.42, "0 to 1.5 eV": 0.55}, "shares_at_the_fermi_level_percent": {"Fe 3d": 49, "Pd 4d": 20, "Zn 3d": 1, "the rest": 30}, "states_at_the_fermi_level_per_eV_per_atom_of_its_element": {"Fe 3d": 1.33, "Pd 4d": 0.18, "Zn 3d": 0.007}}, "ground_state": {"method": "r²SCAN", "program": "our DFT code", "energy_above_hull_meV_per_atom": 22, "magnetic_order": "antiferromagnetic", "kind_of_order_is_decided_in_this_method": false}, "notes_on_the_results": {"notes": ["Within 1.5 eV of the Fermi level the density of states, per eV and atom and averaged over about 0.1 eV, is highest (0.78) at +1.05 eV. Within 1.5 eV of the Fermi level it is lowest (0.32) at −0.55 eV.", "The remaining notes are on the crystal's structure and ground state.", "The magnetic order is undecided, since the lowest states are too close to rank with confidence."]}, "run_times": {"this_property": ["Our DFT code, r²SCAN single point with density of states (12 atoms, 507 k-points, 2,116-point k-mesh for the density of states, spin-polarised): 65 s on 16 vCPUs (Intel Xeon)."]}}